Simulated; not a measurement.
{"formula": "As2Te", "space_group": "P-3m1", "property": "electric field gradients and quadrupole couplings", "method": {"name": "r²SCAN+rVV10", "program": "dft", "known_error": "In our tests on 74 crystals, 83 quadrupole couplings of various elements lay typically 10% from the measured ones, and within 25% four times in five, though small ones can be far off."}, "notes": ["The gradients are for atoms at rest. Vzz is the tensor's principal value of largest size. A coupling is the size of eQVzz/h, for the isotope's tabulated quadrupole moment Q (Stone, IAEA, INDC(NDS)-0833, 2021). A site's number counts its element's sites in the structure's order.", "Spin–orbit coupling is left out, which can move the gradients at and beside Te. In our tests it moved some heavy elements' by next to nothing, and Bi's in Bi₂Se₃ by over half."], "caution": "Some of these results are doubtful; see the notes after them.", "values": {"sites": {"As1": {"Vzz_1e21_V_per_m2": -7.39, "asymmetry": 0.0, "Vzz_axis": "along c", "isotope": "75As", "quadrupole_coupling_size_MHz": 55.6, "highest_NQR_line_MHz": 27.8}, "As2": {"Vzz_1e21_V_per_m2": 3.85, "asymmetry": 0.0, "Vzz_axis": "along c", "isotope": "75As", "quadrupole_coupling_size_MHz": 29.0, "highest_NQR_line_MHz": 14.5}, "As3": {"Vzz_1e21_V_per_m2": -7.45, "asymmetry": 0.0, "Vzz_axis": "along c", "isotope": "75As", "quadrupole_coupling_size_MHz": 56.0, "highest_NQR_line_MHz": 28.0}, "Te1": {"Vzz_1e21_V_per_m2": 15.2, "asymmetry": 0.0}, "Te2": {"Vzz_1e21_V_per_m2": 1.05, "asymmetry": 0.0}}}, "structure": {"cell": {"a": 3.925, "c": 16.829}, "sites": [["As", "2c", 0, 0, 0.3639], ["As", "2d", "1/3", "2/3", 0.1129], ["As", "2d", "1/3", "2/3", 0.4371], ["Te", "1a", 0, 0, 0], ["Te", "2d", "1/3", "2/3", 0.7901]], "relaxed_in": "r²SCAN+rVV10", "starting_structure": "a calculated one from the Alexandria database"}, "ground_state": {"method": "r²SCAN+rVV10", "program": "dft", "energy_above_hull_meV_per_atom": 51, "magnetic_order": "none"}, "notes_on_the_results": {"notes": ["By Löwdin's projections, As1's p orbital along the axis of Vzz holds 1.17 electrons, and the two across it 1.02 each on average; As2's p orbital along the axis of Vzz holds 0.99 electrons, and the two across it 1.04 each on average; As3's p orbital along the axis of Vzz holds 1.15 electrons, and the two across it 1.01 each on average. These counts move charge from anions to cations, so they compare only between sites with like neighbours, and to about 0.03 electron. In our tests an imbalance of under 0.2 electron followed the gradient poorly.", "At Te1 and Te2, a coarser mesh of k-points may change the gradient by up to a quarter, or by 0.04 × 10²¹ V/m² where it is small."]}, "run_times": {"this_property": ["r²SCAN+rVV10 single point with electric field gradients, 2 runs (9 atoms): 13 s (972 k-points) and 22 s (1,764 k-points) on 16 vCPUs (AMD EPYC).", "r²SCAN+rVV10 single point (9 atoms, 441 k-points): 29 s on 4 vCPUs (AMD EPYC).", "Together these used 11 vCPU-minutes."]}}